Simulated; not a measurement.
{"formula": "HgIn2Se4", "space_group": "I-4", "property": "refractive index and optical absorption", "method": {"name": "r²SCAN+rVV10 by independent particles, moved to HSE06's gap, without excitons, local fields, phonons or spin–orbit coupling", "program": "dft", "known_error": "In our tests on 54 crystals with direct gaps over 1.2 eV, it missed the refractive index measured below the gap by 3% on average, while Abbe numbers were about a quarter too high, and absorption near the edge was often only half the measured."}, "notes": ["If p, d or f levels of Hg form a band edge, spin–orbit coupling mixes them, which can shrink the spread between polarisations.", "The onsets share the error of HSE06's gap. In our tests on 150 semiconductors to which it gave 1 to 4 eV, HSE06 missed the measured gap by 0.3 eV on average, and was up to about 1 eV too narrow in ionic ones.", "The remaining notes are on the crystal's structure and ground state.", "Without spin–orbit coupling, a narrow gap in r²SCAN+rVV10 of a compound of Sb, Te, Hg or Tl can be too wide as well as too narrow.", "With spin–orbit coupling a gap in r²SCAN+rVV10 is usually too narrow, so it needn't be nearer the real one than the gap without."], "caution": "Some of these results are doubtful; see the notes after them.", "values": {"refractive_index_at_long_wavelengths": 2.74, "electronic_permittivity": 7.52, "refractive_index_at_589_nm": 3.03, "refractive_index_at_589_nm_by_polarisation": {"across c": 3.02, "along c": 3.07}, "birefringence_at_long_wavelengths": 0.026, "birefringence_at_589_nm": 0.05, "abbe_number": null, "onset_of_direct_absorption_at_1_per_μm_eV": 1.49, "onset_above_band_gap_eV": 0.04, "onset_of_direct_absorption_at_10_per_μm_eV": 2.73, "direct_absorption_at_589_nm_per_μm": 5.8, "efficiency_of_an_ideal_solar_cell_0.5_μm_thick_by_direct_absorption_percent": 30.5}, "structure": {"cell": {"a": 5.877, "c": 11.575}, "sites": [["Hg", "2a", 0, 0, 0], ["In", "2b", 0, 0, 0.5], ["In", "2c", 0, 0.5, 0.25], ["Se", "8g", 0.2217, 0.2674, 0.639]], "relaxed_in": "r²SCAN+rVV10", "starting_structure": "a measured one from the Crystallography Open Database"}, "ground_state": {"method": "r²SCAN+rVV10", "program": "dft", "energy_above_hull_meV_per_atom": 0, "magnetic_order": "none"}, "notes_on_the_results": {"notes": ["Every transition is moved up by 0.45 eV, which makes the least direct gap 1.45 eV, as in HSE06. That is also its band gap.", "The transition across r²SCAN+rVV10's least direct gap, at Γ, is allowed: its Kane energy 2|p|²/m is 6.15 eV, as a mean over polarisations (9.2 across c and 0.00 along c). That is summed over the 2 transitions within about 0.03 eV of the lowest.", "Some polarisation reaches 1 per μm at 1.47 eV, and at 1.66 eV all of them do, a spread of 0.19 eV. By axis, it is first reached at 1.47 eV across c and 1.66 eV along c.", "Up to 8 eV, the mean ε₂, smoothed, has peaks of 8.5 at 3.4 eV and 9.8 at 5.7 eV.", "Light of 589 nm lies above the direct gap, so the index there is the real part of a complex one, which we haven't tested and which can change fast with the wavelength. The mean index rises by 0.0939 from 656 to 486 nm, for an Abbe number of 21.7, which doesn't count, since the crystal absorbs at or near those wavelengths.", "Sunlight (AM1.5G) offers 31.0 mA/cm² above the band gap of 1.45 eV, of which a film 500 nm thick on a mirror, with no reflection at its front, absorbs 28.9. With only the radiative loss of a perfect absorber with that gap, a film's efficiency would be 30.5%.", "Spin–orbit coupling, which is left out, narrows the least direct gap by 0.14 eV, and may move the onsets by as much."]}, "run_times": {"this_property": ["HSE06 single point with band energies (7 atoms, 75 k-points, bands at 1 k-point): 59 s on 16 vCPUs (Intel Xeon).", "r²SCAN+rVV10 single point with independent-particle optics, 2 runs (7 atoms, 144 k-points): 23 s (1 k-point for the optics, 12 empty bands) and 6.1 min (36 empty bands) on 4 vCPUs (Intel Xeon).", "Together these used 42 vCPU-minutes."]}}